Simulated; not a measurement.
{"series": "The resistance of grain boundaries in Ir (fcc): twist on (111)", "what_changes": "the twist angle. A member keeps its usual name, which may be another description of the same boundary.", "about": "These values are gathered from the members' own records, and the series may have further members that aren't given here. A pair of members is compared in the methods that have both. The methods disagree on it if two put it in opposite orders, each by more than any stated margin, and it's otherwise too close to tell if one is within that margin. Signs are counted likewise. A percentage is null where the mean size is within the margin. Agreement between methods doesn't show that they're right.", "quantities": [{"quantity": "the specific resistance at 300 K, in fΩ m²", "methods_and_checks": ["Landauer transmission from plane-wave DFT, in r²SCAN, PBEsol, LAK (the meta-GGA of Lebeda, Aschebrock and Kümmel) and PBEsol+SOC (with spin–orbit coupling), across one flat, ordered boundary that r²SCAN relaxed from potentials' proposals. The resistance leaves out the perfect crystals' ballistic one. This method missed its lab check. As a share of what measured polycrystals show for each boundary crossed, which is itself uncertain by up to twofold, the median resistance of clean coincidence boundaries was about 90% in Al, 20% in Cu and 20% in Ni. Against less certain measurements it was about 50% in Au and 80% in Mo. Aluminium's coherent twin resisted 9 times as much as in its one measurement, in each of two programs. Earlier studies by this method missed too, as real boundaries in bulk metals resisted more than the calculated ones."], "members": [{"member": "Σ21 (111) twist boundary, at 21.8°", "note": "In PBEsol+SOC: the program didn't reach its target for the k-points.", "r²SCAN": 0.443, "PBEsol": 0.432, "LAK": 0.463, "PBEsol+SOC": 0.465}, {"member": "Σ13 (111) twist boundary, at 27.8°", "r²SCAN": 0.418, "PBEsol": 0.409, "LAK": 0.439, "PBEsol+SOC": 0.457}, {"member": "Σ39 (111) twist boundary, at 32.2°", "r²SCAN": 0.422, "PBEsol": 0.412, "LAK": 0.443, "PBEsol+SOC": 0.46}, {"member": "Σ7 (111) twist boundary, at 38.2°", "note": "In PBEsol+SOC: the program didn't reach its target for the k-points.", "r²SCAN": 0.49, "PBEsol": 0.479, "LAK": 0.512, "PBEsol+SOC": 0.506}, {"member": "Σ3 (111)[1-10] symmetric tilt boundary, at 60°", "r²SCAN": 0.0969, "PBEsol": 0.0956, "LAK": 0.0989, "PBEsol+SOC": 0.139}], "agreement": {"margin": 0.02, "all methods": {"on_each_member's_sign": {"agree": 5, "disagree": 0}, "on_each_pair's_order": {"agree": 7, "disagree": 0, "too_close_to_tell": 3}}, "PBEsol against r²SCAN": {"on_each_member's_sign": {"agree": 5, "disagree": 0}, "on_each_pair's_order": {"agree": 8, "disagree": 0, "too_close_to_tell": 2}, "mean_difference": -0.00846, "mean_absolute_difference_as_percent_of_the_mean_size": 2.3, "mean_absolute_difference_in_changes_between_members_as_percent_of_their_mean_size": 2.6}, "LAK against r²SCAN": {"on_each_member's_sign": {"agree": 5, "disagree": 0}, "on_each_pair's_order": {"agree": 8, "disagree": 0, "too_close_to_tell": 2}, "mean_difference": 0.0172, "mean_absolute_difference_as_percent_of_the_mean_size": 4.6, "mean_absolute_difference_in_changes_between_members_as_percent_of_their_mean_size": 5.1}, "PBEsol+SOC against r²SCAN": {"on_each_member's_sign": {"agree": 5, "disagree": 0}, "on_each_pair's_order": {"agree": 7, "disagree": 0, "too_close_to_tell": 3}, "mean_difference": 0.0314, "mean_absolute_difference_as_percent_of_the_mean_size": 8.4, "mean_absolute_difference_in_changes_between_members_as_percent_of_their_mean_size": 8.5}}}]}